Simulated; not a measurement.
{"property": "capture of carriers at a defect's level", "host": "4H-SiC", "formula": "SiC", "space_group": "P6_3mc", "defect": "Mg on a site of Si next to a vacancy of Si", "symbol": "Mg_Si–v_Si", "level": "(-2/-3)", "lies_on": "the hexagonal site of Si and the quasi-cubic site of Si", "series": ["Capture at the levels of Mg_Si–v_Si in 4H-SiC", "Capture at the (-2/-3) level of Mg_Si in 4H-SiC, alone and with a neighbouring defect", "Capture at the (-2/-3) level of v_Si in 4H-SiC, alone and with a neighbouring defect"], "method": "Every value is calculated by DFT, and not measured, in our plane-wave PAW DFT code. Each is under its method's name: the screened hybrid HSE06; DD-r²SCAN, which is r²SCAN with a share of 1/ε∞ = 0.151 of unscreened exact exchange; the middle-range hybrid HISS; or plain r²SCAN, whose gap is too narrow. The cell has 160 sites, on r²SCAN's lattice, with a shifted 2×2×2 k-mesh and smooth cutoffs centred on 390 eV (HSE06, DD-r²SCAN, HISS and r²SCAN). Each charge's start came from a search of many sites, shapes and spins in r²SCAN and HSE06, on an earlier build. HSE06 relaxed those starts. To find two states that a downhill path joins, one charge's structure is then given the other charge and relaxed. Each method relaxed both states at those spins, and followed each along the line through the minima, with closed shells kept unpolarised. Lower electronic states were searched for at both minima's structures, and not at the other points. The points take a looser SCF tolerance than the default, which moved a test's energy by under 0.2 meV. Where the carrier leaves its orbital on the defect, the difference of the two curves is extended as a straight line. Levels have Kumagai and Oba's correction (Phys. Rev. B 89, 195205), and count from that method's own band edges. The ions beyond the cell are added, as a second vibration that a point charge displaces, to the relaxation energies, Huang–Rhys factors, light, barriers and cross-sections. Cross-sections follow Alkauskas, Yan and Van de Walle (Phys. Rev. B 90, 075202), on each method's anharmonic curves. All take HSE06's electron–phonon coupling with the bands within 26 meV of the edge, uncorrected for the cell's charge, and a point charge's Sommerfeld factor at HSE06's harmonic mean mass. That analysis is by our own code. There is no spin–orbit coupling, dispersion term, vibrational entropy or narrowing of the gap by vibrations.", "lab_check": {"result": "This kind missed most of the marks that were set before it was compared with measurements. Only its levels passed. The figures are HSE06's, mostly for Si, Ge and GaN, and no gate oxide or silicon nitride was checked.", "levels": "Passed in HSE06 and DD-r²SCAN, and missed in the other two. 55 of 57 were found, and missed by 0.13 eV on average (10% of the gap), and by up to 0.67. DD-r²SCAN's missed by 0.13, HISS's by 0.18 and r²SCAN's by 0.28. Differences within a host missed by 0.14 eV, which is 90% of their mean size, though those over 0.2 eV had the right sign in 93% of pairs. The only three in oxides (Ga₂O₃ and ZnO) were all about 0.4 eV too shallow (34 to 71% of their depth). HSE06's gaps of GaN and AlN are 8% too narrow, and the other hybrids' 5 to 16% too wide. Oxides' gaps may be further off.", "relaxation_energies": "Missed. 20 were too large by 0.17 eV on average (53% of the measured mean), as an offset and not a factor, and the other hybrids' were larger still. In GaN about 0.07 eV of that comes from how the measured ones are defined. Changes within a host were good to 28%, and those over 0.1 eV had the right sign in 96% of pairs. Ten phonon energies were 37% too low, largely as they leave out the ions beyond the cell.", "light": "Missed. All 16 energies were too low, by 0.45 eV on average (17%; DD-r²SCAN's missed by 12% and HISS's by 11%) and by up to 1.3 in ZnO, though changes over 0.2 eV within a host all had the right sign. Ten widths in GaN were within 11% on average, but their order was unreliable.", "cross_sections": "Missed badly. 30 of 44 got a value. The 16 that release under three times their relaxation energy were off by a median factor of 10, and by up to 10⁵. The other 14 were off by a median factor of about 6,000, and by up to 10¹⁰ or more, nearly all too low, as were all 7 at attractive centres.", "barriers": "Missed. The cross-sections' own had a value for only 11, which missed by 0.02 eV on average, or as much as their size. Of the 16 classical barriers on the curves, 8 were under 0.1 eV, and the rest were 0.12 to 2.3 eV. So a high barrier or a small cross-section here doesn't show that the real capture is slow."}, "known_error": "A random sample, of 69 levels of 25 defects, was repeated in HSE06 in a cell about twice as large, at one k-point. In gaps over 2 eV the levels moved by 0.3% of the gap on average, the relaxation energies by 1.5% of their mean and the barriers by 5% of theirs. In narrower gaps those were 1.3%, 7% and 27%, the last mostly in a few cases. Cross-sections typically moved under twofold, but at worst by over 10⁵ (in Ge). By the later, fuller set of those repeats, about one in nine distances between the minima, and one in seven Huang–Rhys factors, moved by 10% or more. Searching 26 crossings in all coordinates changed their barriers by about 20% of their mean, and lowered 5 by over 0.1 eV. In a small cell, VASP's HSE06 repeated 172 sums of the two relaxation energies to 0.3% of their mean in the wider gaps, and to 0.5% in the narrower. In one more it ended in another electronic state, and was 55% higher. A barrier that rests on an extended curve is rough. Searching 61 defects again, with three times the random moves, found a lower state at 7 of their 183 stable charges (4%).", "definitions": "Q is the mass-weighted distance along the straight line from the higher charge's minimum (x = 0) to the lower's (x = 1). A charge's relaxation energy is its energy at the other's structure above its own minimum. Its phonon energy is from the cell's curvature along Q about that minimum, and its Huang–Rhys factor counts the phonons in its relaxation. A barrier on the curves is the least classical energy at which the two states meet, with the carrier at its band's edge. Tunnelling or a crossing off the line can make a real activation energy far lower, and a repulsive centre's field adds to it. Marcus's is (released − λ)²/4λ, for the mean relaxation energy λ, where the two are within twofold. A capture is inverted if it releases more than the final charge's relaxation energy. Light's energies are vertical ones, between the level and that band's edge. They're given where they lie in the gap and both charges keep the carrier on the defect, and don't show that it glows. A width is at half height, for a Gaussian. It takes one vibration along the line for all those in the cell, and so is narrower than they would give wherever soft and stiff ones both take part. A cross-section is for direct capture by many phonons alone, into one final structure, and is the coefficient over √(3kT/m), with the density-of-states mass. It leaves out capture through excited or hydrogen-like states, other vibrations, Auger capture and light, so a real one can be far larger. The carrier is taken to be in its band, though many oxides trap holes by themselves. A host's atom between the sites, with an empty site beside it, has sometimes just swung aside by about 1 Å, with its bonds whole. A small v is a vacancy.", "notes_with_values_in_HSE06_unless_they_name_another_method": ["Some of these results are doubtful; see the notes after them."], "band_gap_eV": {"HSE06": 3.14, "DD-r²SCAN": 3.5, "HISS": 3.68, "r²SCAN": 2.61}, "level_above_valence_band_eV": {"HSE06": 2.16, "DD-r²SCAN": 2.33, "HISS": 2.59, "r²SCAN": 1.77}, "distance_between_the_minima_u½Å": {"HSE06": 0.67, "DD-r²SCAN": 0.68, "HISS": 0.74, "r²SCAN": 0.61}, "longest_move_of_an_atom_Å": {"HSE06": 0.06, "DD-r²SCAN": 0.07, "HISS": 0.08, "r²SCAN": 0.05}, "part_of_each_relaxation_energy_from_ions_beyond_the_cell_eV": 0.09, "states": [{"charge": -2, "net_spin_μB": 2, "structure_in_HSE06": "One Mg lies on a 4-fold site of Si, with 4 C at 2.07 to 2.12 Å. A 4-fold site of Si is empty, 3.02 Å from the Mg.", "relaxation_energy_eV": {"HSE06": 0.24, "DD-r²SCAN": 0.26, "HISS": 0.3, "r²SCAN": 0.22}, "phonon_energy_meV": {"HSE06": 52, "DD-r²SCAN": 55, "HISS": 57, "r²SCAN": 53}, "Huang_Rhys_factor": {"HSE06": 3.6, "DD-r²SCAN": 3.8, "HISS": 4.5, "r²SCAN": 3.1}}, {"charge": -3, "net_spin_μB": 3, "structure_in_HSE06": "One Mg lies on a 4-fold site of Si, with 4 C at 2.06 to 2.12 Å. A 4-fold site of Si is empty, 3.03 Å from the Mg.", "relaxation_energy_eV": {"HSE06": 0.24, "DD-r²SCAN": 0.25, "HISS": 0.28, "r²SCAN": 0.22}, "phonon_energy_meV": {"HSE06": 53, "DD-r²SCAN": 54, "HISS": 54, "r²SCAN": 55}, "Huang_Rhys_factor": {"HSE06": 3.6, "DD-r²SCAN": 3.7, "HISS": 4.2, "r²SCAN": 3.2}}], "electron_capture": {"reaction": "Mg_Si–v_Si(-2) + e⁻ → Mg_Si–v_Si(-3)", "centre": "repulsive", "energy_released_eV": {"HSE06": 0.98, "DD-r²SCAN": 1.17, "HISS": 1.09, "r²SCAN": 0.84}, "Marcus's_barrier_eV": {"HSE06": 0.57, "DD-r²SCAN": 0.83, "HISS": 0.55, "r²SCAN": 0.44}, "emitted_light_eV": {"HSE06": 0.74, "DD-r²SCAN": 0.92, "HISS": 0.81, "r²SCAN": 0.61}, "its_width_at_0_K_eV": {"HSE06": 0.32, "DD-r²SCAN": 0.33, "HISS": 0.33, "r²SCAN": 0.32}, "absorbed_light_that_frees_the_carrier_eV": {"HSE06": 1.22, "DD-r²SCAN": 1.43, "HISS": 1.39, "r²SCAN": 1.05}, "doubts_on_the_cross_section": "In HSE06 the capture releases over three times its relaxation energy, where one vibration gives far too little, and other routes usually take over.", "direct_multiphonon_cross_section_at_300_K_cm²": {"HSE06": 2.1e-23, "DD-r²SCAN": 1.1e-24, "HISS": 6.6e-24, "r²SCAN": 9.3e-23}, "its_range_among_the_hybrids_in_decades": 1.3, "in_HSE06": {"coupling_eV_per_u½Å": 0.0065, "coupling_taken_at": "Mg_Si–v_Si(-3)", "Sommerfeld_factor_at_300_K": 0.00034, "coefficient_at_300_K_cm³_per_s": 4.1e-16, "cross_section_cm²": {"150 K": 1.2e-24, "450 K": 1.2e-22}, "its_activation_energy_near_300_K_eV": 0.11}}, "hole_capture": {"reaction": "Mg_Si–v_Si(-3) + h⁺ → Mg_Si–v_Si(-2)", "centre": "attractive", "energy_released_eV": {"HSE06": 2.16, "DD-r²SCAN": 2.33, "HISS": 2.59, "r²SCAN": 1.77}, "barrier_on_the_curves_eV": {"HSE06": "over 2.5", "DD-r²SCAN": "over 2.5", "HISS": "over 2.5", "r²SCAN": "over 2.5"}, "Marcus's_barrier_eV": {"HSE06": "over 2.5", "DD-r²SCAN": "over 2.5", "HISS": "over 2.5", "r²SCAN": "over 2.5"}, "emitted_light_eV": {"HSE06": 1.92, "DD-r²SCAN": 2.08, "HISS": 2.29, "r²SCAN": 1.56}, "its_width_at_0_K_eV": {"HSE06": 0.32, "DD-r²SCAN": 0.33, "HISS": 0.36, "r²SCAN": 0.31}, "absorbed_light_that_frees_the_carrier_eV": {"HSE06": 2.4, "DD-r²SCAN": 2.58, "HISS": 2.87, "r²SCAN": 1.99}, "doubts_on_the_cross_section": "In HSE06 the capture releases over three times its relaxation energy, where one vibration gives far too little, and other routes usually take over. An attractive centre often captures much faster through its hydrogen-like states.", "direct_multiphonon_cross_section_at_300_K_cm²": {"HSE06": "under 1e-24", "DD-r²SCAN": "under 1e-24", "HISS": "under 1e-24", "r²SCAN": 4.1e-24}, "in_HSE06": {"coupling_eV_per_u½Å": 0.024, "coupling_taken_at": "Mg_Si–v_Si(-2)", "Sommerfeld_factor_at_300_K": 40.0}}, "agreement_between_methods": {"the_level_lies": {"in the gap's upper half": "HSE06, DD-r²SCAN, HISS and r²SCAN"}, "the_lower_barrier_on_the_curves_is": {"the electron's": "HSE06, DD-r²SCAN, HISS and r²SCAN"}, "the_electron's_capture_is": {"inverted": "HSE06, DD-r²SCAN, HISS and r²SCAN"}, "the_hole's_capture_is": {"inverted": "HSE06, DD-r²SCAN, HISS and r²SCAN"}, "range_of_λ_among_the_hybrids_as_percent_of_its_mean": 18}, "atoms_in_HSE06": {"bonds_and_near_distances_that_change_most_Å_from_-2_to_-3": ["C2–C5 3.414 → 3.337", "C2–C6 3.410 → 3.336", "C5–C6 3.445 → 3.377", "C2–Si2 1.854 → 1.821", "C2–Si1 1.854 → 1.822", "C1–Si4 1.806 → 1.775", "C1–Si3 1.804 → 1.775", "C1–Mg1 2.086 → 2.057", "Si5–C8 1.912 → 1.938"], "shortest_distances_between_a_vacancy's_neighbours_Å": ["C–C 3.07 → 3.10 (3.09 in the perfect crystal)", "C–C 3.34 → 3.34 (3.08 in the perfect crystal)", "C–C 3.34 → 3.34 (3.08 in the perfect crystal)", "C–C 3.41 → 3.34 (3.09 in the perfect crystal)", "C–C 3.41 → 3.34 (3.09 in the perfect crystal)", "C–C 3.44 → 3.38 (3.08 in the perfect crystal)"], "columns": "atom | place at x = 0, in Å from the defect's middle | move to x = 1, in Å | moments at x = 0 and 1, in μB | Bader charges likewise", "nearest_atoms": ["Mg1 | 0.00 -0.84 -1.25 | 0.00 -0.03 0.00 | -0.02 0.03 | 1.63 1.63", "C1 | 0.00 -1.02 0.83 | 0.00 -0.03 -0.03 | -0.37 0.56 | -2.11 -2.29", "C2 | 0.00 0.81 3.29 | 0.00 0.03 -0.04 | 0.51 0.38 | -2.29 -2.49", "C3 | -1.72 0.06 -1.98 | 0.00 0.00 0.00 | 0.00 0.00 | -2.90 -2.90", "C4 | 1.72 0.06 -1.97 | 0.00 0.00 0.00 | 0.00 0.00 | -2.90 -2.90", "C5 | -1.72 1.83 0.53 | 0.04 -0.01 0.02 | 0.57 0.51 | -2.28 -2.35", "C6 | 1.72 1.83 0.54 | -0.03 -0.01 0.02 | 0.57 0.51 | -2.28 -2.35", "C7 | 0.00 -2.85 -1.94 | 0.00 -0.02 -0.01 | -0.02 0.02 | -2.87 -2.89", "Si1 | -1.55 1.72 3.75 | 0.03 0.00 0.00 | 0.05 0.04 | 2.86 2.87", "Si2 | 1.55 1.72 3.75 | -0.03 0.00 0.00 | 0.05 0.04 | 2.86 2.87", "Si3 | 1.55 -1.80 1.31 | -0.02 0.00 -0.02 | -0.04 0.07 | 2.87 2.87", "Si4 | -1.55 -1.80 1.30 | 0.02 0.00 -0.02 | -0.04 0.07 | 2.86 2.87", "Si5 | 0.00 -0.97 3.75 | 0.00 0.04 -0.04 | 0.03 0.04 | 2.87 2.86", "C8 | 0.00 -0.95 5.67 | 0.00 0.01 -0.01 | 0.03 0.02 | -2.85 -2.85"]}, "curves_in_HSE06": {"columns": "x | Q in u½Å | the cell's energy in eV above its own minimum, of Mg_Si–v_Si(-2) | of Mg_Si–v_Si(-3). Brackets mark a point that the curve leaves out, as one charge's electrons are changing their state there or before it, and a dash one that wasn't obtained.", "points": ["-4.23 | -2.85 | 2.594 | 3.987", "-3.08 | -2.08 | 1.396 | 2.469", "-2.01 | -1.35 | 0.597 | 1.357", "-0.97 | -0.65 | 0.139 | 0.586", "0.00 | 0.00 | 0.000 | 0.153", "0.25 | 0.17 | 0.009 | 0.086", "0.50 | 0.34 | 0.038 | 0.039", "0.75 | 0.51 | 0.084 | 0.010", "1.00 | 0.67 | 0.150 | 0.000", "1.95 | 1.32 | 0.572 | 0.142", "2.96 | 1.99 | 1.306 | 0.603", "3.98 | 2.68 | 2.309 | 1.402", "5.04 | 3.40 | 3.553 | 2.601"]}, "host_crystal": {"primitive_cell_Å": ["3.0779 0.0000 0.0000", "-1.5390 2.6655 0.0000", "0.0000 0.0000 10.0772"], "supercell_matrix": [[0, 4, 0], [2, -1, -1], [-5, -2, 0]], "nearest_image_Å": 12.3, "means_over_directions_in_r²SCAN": {"optical_permittivity": 6.64, "static_permittivity": 10.0, "mean_longitudinal_optical_phonon_meV": 121}, "masses_of_one_band_and_valley_in_HSE06": {"electron": {"density_of_states": 0.35, "harmonic_mean": 0.34}, "hole": {"density_of_states": 1.6, "harmonic_mean": 0.68}}}, "notes_on_the_results": {"notes_with_values_in_HSE06_unless_they_name_another_method": ["The search for starts, in HSE06 or r²SCAN, met a state well under its own lowest Mg_Si–v_Si(-2), at this charge or another, in which the host had rearranged further or another defect had formed. That state wasn't taken as a start.", "In the search for starts Mg_Si–v_Si(-2) had another spin within 0.1 eV, so its spin is undecided.", "Mg_Si–v_Si(-2) has opposed moments, and may be a broken-symmetry stand-in for its true spin state.", "The search for starts, in HSE06 or r²SCAN, met a state well under its own lowest Mg_Si–v_Si(-3), at this charge or another, in which the host had rearranged further or another defect had formed. That state wasn't taken as a start.", "In the search for starts this pair at -2 and -3 lay above its separated parts at every Fermi level, so there it isn't bound, and would last only while they can't move."]}, "run_times": ["HSE06 relaxation and search for lower electronic states in our DFT code, 3 runs (159 atoms): 29 to 38 s each on one H100.", "HSE06 in our DFT code: both charges' relaxations, the points of both curves, and the searches for lower electronic states (159 atoms): 234 s on one H100.", "HSE06 relaxation of the perfect supercell, and band edges in the primitive cell, in our DFT code (160 atoms): 12 s on one H200.", "HSE06 electron–phonon couplings with the band edges in our DFT code (159 atoms): 122 s on one H100.", "DD-r²SCAN in our DFT code: both charges' relaxations, the points of both curves, and the searches for lower electronic states (159 atoms): 256 s on one H100.", "DD-r²SCAN relaxation of the perfect supercell, and band edges in the primitive cell, in our DFT code (160 atoms): 15 s on one H100.", "HISS in our DFT code: both charges' relaxations, the points of both curves, and the searches for lower electronic states (159 atoms): 271 s on one H100.", "HISS relaxation of the perfect supercell, and band edges in the primitive cell, in our DFT code (160 atoms): 33 s on one H200.", "r²SCAN in our DFT code: both charges' relaxations, the points of both curves, and the searches for lower electronic states (159 atoms): 1,294 s on 32 vCPUs (AMD EPYC 9755).", "r²SCAN relaxation of the perfect supercell, and band edges in the primitive cell, in our DFT code (160 atoms): 17 s on 32 vCPUs (AMD EPYC)."]}